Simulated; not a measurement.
{"formula": "V3As", "space_group": "Pm-3n", "property": "optical response and colour of a metal", "method": {"name": "r²SCAN", "program": "dft", "known_error": "In our tests on 21 metals, its reflectance near 633 nm missed the measured one by 4 percentage points in the median, but by 19 to 28 in copper, TiN and AuAl₂, and in an earlier test by 38 in VN."}, "notes": ["The spectrum is that of independent particles, without local fields or spin–orbit coupling. The free electrons' damping isn't calculated, but taken as 0.1 eV. The transitions between bands are smeared by 0.1 eV, and their lifetimes, which would smooth peaks and dips, are left out.", "A reflectance is a flat surface's at normal incidence, and the colour is that of its mirror reflection in daylight. They and ε are means over polarisations. The film is free-standing and has that mean ε, and the sunlight is AM1.5G. The sphere is far smaller than the wavelength, and a value for a range is a mean over photon energy. The dip is the lowest clear local minimum from 390 to 750 nm, and its place is only rough.", "The lowest plasmon is taken as the first energy at which ε₁ rises through zero with an ε₂ under 2, or under 5 if that zero is sharp. The strongest peak of energy loss can lie far higher. Over 8 eV ε₁ often grazes zero, so the plasmon can be many eV wide, and another zero could have counted. Its energy hasn't been tested against measurement."], "structure": {"cell": {"a": 4.704}, "sites": [["V", "6c", 0.25, 0, 0.5], ["As", "2a", 0, 0, 0]], "relaxed_in": "r²SCAN", "starting_structure": "a calculated one from the Materials Project"}, "values": {"unscreened_plasma_energy_of_free_electrons_eV": 2.4, "lowest_plasmon_eV": 21.37, "interband_onset_eV": null, "reflectance_percent": {"450 nm": 61, "550 nm": 63, "633 nm": 63, "650 nm": 63}, "permittivity_at_633_nm": {"ε1": 3.6, "ε2": 40}, "dip_in_reflectance": {"wavelength_nm": 740, "reflectance_percent": 60}, "interband_ε2": {"0.5 eV": 90, "0.75 eV": 50, "1 eV": 39, "1.25 eV": 45, "1.5 eV": 41, "2 eV": 39, "3 eV": 23, "5 eV": 9.1}, "colour_CIELAB": {"L*": 83, "a*": 1, "b*": 1, "C*": 2}, "sunlight_absorbed_by_an_opaque_piece_percent": 37, "daylight_through_a_10_nm_film_percent": 12, "absorption_of_a_small_sphere_in_water_um2_per_um3": {"400 to 700 nm": 9.0, "700 to 1350 nm": 3.1}, "mean_interband_ε2_from_800_to_2500_nm": 49}, "ground_state": {"method": "r²SCAN", "program": "dft", "energy_above_hull_meV_per_atom": 0, "magnetic_order": "none"}, "notes_on_the_results": {"notes": ["The DFT code found the electrons' ground state again for the spectrum, with its own PAW datasets, at the structure that an earlier build had relaxed. The spectrum's ε₁ includes, at each photon energy, the part from the empty bands above those that are summed, and from the atoms' cores where their datasets allow that.", "The mean ε₁ first rises through zero at 0.31 eV, but with an ε₂ of 142 that is too damped to count as a plasmon. The lowest zero that is sharp, or has little loss, is the plasmon at 21.37 eV.", "The mean ε₂ of the transitions between bands is already over 1 at 0.3 eV, the lowest energy that is looked at, so no onset is given. A clear window, in which it stays under 1 just above the plasmon, is looked for only where the plasmon lies under 5 eV.", "The absorption of a small sphere of it in water has no strong, clear peak between 0.5 and 5 eV, but rises to 56 μm² per μm³ by 5 eV. The sphere's plasmon needs ε₁ near −3.5 and a small ε₂."]}, "run_times": {"this_property": ["r²SCAN single point with independent-particle optics (8 atoms, 9×9×9 k-mesh, 64 empty bands, k·p interpolation between the k-points): 24 s on 16 vCPUs (Intel Xeon)."]}}